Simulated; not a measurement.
{"series": "Interstitial O at the interface, for amorphous SiO₂ between electrodes, by the electrode", "what_changes": "the electrode", "about": "These values are gathered from the members' own records, and the series may have further members that aren't given here. A pair of members is compared in the methods that have both. The methods disagree on it if two put it in opposite orders, each by more than any stated margin, and it's otherwise too close to tell if one is within that margin. Signs are counted likewise. A percentage is null where the mean size is within the margin. Agreement between methods doesn't show that they're right.", "quantities": [{"quantity": "the formation energy at the electrode's Fermi level, with atoms from their elements, in eV", "methods_and_checks": ["Plane-wave PAW DFT, with waves that fade out about a cutoff of 510 eV and end at 561, a shifted 2×2×1 k-mesh and 0.2 eV of Gaussian smearing, extrapolated to none. The meta-GGA r²SCAN relaxed all the atoms, and so did the screened hybrid HSE06 for a defect that was put over 3.5 Å into the oxide. The other values, with the meta-GGA LAK's and the GGA PBEsol's, are single points on r²SCAN's structures. Each functional's last run had a search for lower electronic states, and a free spin unless a note says otherwise. A hybrid gives the oxide the widest gap of these, and is the least suited to the metal. Against 10 measured barriers for electrons, in stacks with stoichiometric interfaces, HSE06 was 1.34 eV off on average (42% of their size), mostly too low. That failed our check, as it did no better between like cases than predicting no change. Against 8 measured barriers for electrons, in stacks with oxidised interfaces, HSE06 was 0.80 eV off on average (25% of their size), mostly too low. That failed our check, as it did no better between like cases than predicting no change. A defect's shift of the barrier had the measured sign in 9 of 9 cases in HSE06, as a median over sites, though 7 of those medians were under 0.1 eV. No formation energy or size of a shift was checked. The members also differ in their sites' own bonding. Each stack has its own density, of 6 to 11 × 10¹³ defects per cm², and no energy is corrected to a lone defect."], "members": [{"member": "Mo(110) with 1.8 more O per nm², 1.2 Å from the electrode's outer plane at interface 1", "note": "The barrier's shift is this form's, and not the defect's in general. In r²SCAN another form is 0.04 eV higher, and at this cell's density shifts it by −0.05 eV instead of +0.06. ", "HSE06": -3.96, "LAK": -4.07, "r²SCAN": -4.13, "PBEsol": -4.09}, {"member": "Mo(110) with 1.8 more O per nm², 1.4 Å from the electrode's outer plane at interface 2", "note": "In r²SCAN the bonding also changed over 5 Å from the defect (Mo7–O154 and Si86–O149), which is particular to this model, and the bands' shifts include that dipole. ", "HSE06": -4.05, "LAK": -4.24, "r²SCAN": -4.23, "PBEsol": -3.83}, {"member": "Pt(111), 1.0 Å from the electrode's outer plane at interface 2", "note": "The defect's forces on r²SCAN's structure reach 0.7 eV/Å in HSE06, so a relaxation of its own would lower that energy. With a free spin HSE06 makes a false magnet of this electrode (0.54 μB on its average atom), so its values here have no spin. With a free spin LAK makes a false magnet of this electrode (0.50 μB on its average atom), so its values here have no spin. ", "HSE06": -1.13, "LAK": -1.14, "r²SCAN": -1.31, "PBEsol": -1.38}, {"member": "Pt(111), 2.0 Å from the electrode's outer plane at interface 1", "note": "With a free spin HSE06 makes a false magnet of this electrode (0.54 μB on its average atom), so its values here have no spin. With a free spin LAK makes a false magnet of this electrode (0.50 μB on its average atom), so its values here have no spin. ", "HSE06": -1.41, "LAK": -1.59, "r²SCAN": -1.69, "PBEsol": -1.66}, {"member": "Ru(0001) with 1.1 more O per nm², 1.1 Å from the electrode's outer plane at interface 2", "note": "The defect's forces on r²SCAN's structure reach 0.7 eV/Å in HSE06, so a relaxation of its own would lower that energy. With a free spin HSE06 makes a false magnet of this electrode (0.32 μB on its average atom), so its values here have no spin.", "HSE06": -2.87, "LAK": -2.87, "r²SCAN": -3.02, "PBEsol": -3.09}, {"member": "Ru(0001) with 1.1 more O per nm², 1.2 Å from the electrode's outer plane at interface 1", "note": "The defect's forces on r²SCAN's structure reach 0.7 eV/Å in HSE06, so a relaxation of its own would lower that energy. With a free spin HSE06 makes a false magnet of this electrode (0.32 μB on its average atom), so its values here have no spin.", "HSE06": -3.14, "LAK": -3.07, "r²SCAN": -3.2, "PBEsol": -3.27}, {"member": "TaN(001) with 4.0 more O per nm², 2.0 Å from the electrode's outer plane at interface 1", "note": "In r²SCAN the bonding also changed over 5 Å from the defect (Ta117–O272), which is particular to this model, and the bands' shifts include that dipole. The barrier's shift is this form's, and not the defect's in general. In r²SCAN another form, in which no atom has left its site, is 0.21 eV higher, and at this cell's density shifts it by +0.37 eV instead of +0.17.", "HSE06": -3.37, "LAK": -3.87, "r²SCAN": -3.7, "PBEsol": -3.46}, {"member": "TaN(001) with 4.0 more O per nm², 2.1 Å from the electrode's outer plane at interface 2", "note": "The defect's forces on r²SCAN's structure reach 0.6 eV/Å in PBEsol, so a relaxation of its own would lower that energy.", "HSE06": -3.31, "LAK": -3.84, "r²SCAN": -3.74, "PBEsol": -3.43}, {"member": "TiN(001) with 1.7 more O per nm², 1.8 Å from the electrode's outer plane at interface 2", "HSE06": -4.24, "LAK": -4.32, "r²SCAN": -4.3, "PBEsol": -3.86}, {"member": "TiN(001) with 1.7 more O per nm², 2.0 Å from the electrode's outer plane at interface 1", "HSE06": -3.89, "LAK": -3.99, "r²SCAN": -3.95, "PBEsol": -3.72}, {"member": "W(110) with 1.8 more O per nm², 1.2 Å from the electrode's outer plane at interface 1", "HSE06": -4.01, "LAK": -4.12, "r²SCAN": -4.24, "PBEsol": -4.22}, {"member": "W(110) with 1.8 more O per nm², 2.0 Å from the electrode's outer plane at interface 2", "note": "The barrier's shift is this form's, and not the defect's in general. In r²SCAN another form is 0.03 eV higher, and at this cell's density shifts it by +0.06 eV instead of −0.09. ", "HSE06": -3.8, "LAK": -4.06, "r²SCAN": -4.12, "PBEsol": -3.87}], "agreement": {"margin": 0.05, "all methods": {"on_each_member's_sign": {"agree": 12, "disagree": 0}, "on_each_pair's_order": {"agree": 55, "disagree": 5, "too_close_to_tell": 6}}, "LAK against HSE06": {"on_each_member's_sign": {"agree": 12, "disagree": 0}, "on_each_pair's_order": {"agree": 61, "disagree": 1, "too_close_to_tell": 4}, "mean_difference": -0.167, "mean_absolute_difference_as_percent_of_the_mean_size": 5.5, "mean_absolute_difference_in_changes_between_members_as_percent_of_their_mean_size": 18.9}, "r²SCAN against HSE06": {"on_each_member's_sign": {"agree": 12, "disagree": 0}, "on_each_pair's_order": {"agree": 61, "disagree": 1, "too_close_to_tell": 4}, "mean_difference": -0.204, "mean_absolute_difference_as_percent_of_the_mean_size": 6.3, "mean_absolute_difference_in_changes_between_members_as_percent_of_their_mean_size": 12.7}, "PBEsol against HSE06": {"on_each_member's_sign": {"agree": 12, "disagree": 0}, "on_each_pair's_order": {"agree": 56, "disagree": 4, "too_close_to_tell": 6}, "mean_difference": -0.0583, "mean_absolute_difference_as_percent_of_the_mean_size": 5.7, "mean_absolute_difference_in_changes_between_members_as_percent_of_their_mean_size": 20.4}}}, {"quantity": "the shift of the electron barrier at the nearer interface, scaled in proportion to 10¹⁴ defects per cm², in eV", "methods_and_checks": ["Plane-wave PAW DFT, with waves that fade out about a cutoff of 510 eV and end at 561, a shifted 2×2×1 k-mesh and 0.2 eV of Gaussian smearing, extrapolated to none. The meta-GGA r²SCAN relaxed all the atoms, and so did the screened hybrid HSE06 for a defect that was put over 3.5 Å into the oxide. The other values, with the meta-GGA LAK's and the GGA PBEsol's, are single points on r²SCAN's structures. Each functional's last run had a search for lower electronic states, and a free spin unless a note says otherwise. A hybrid gives the oxide the widest gap of these, and is the least suited to the metal. Against 10 measured barriers for electrons, in stacks with stoichiometric interfaces, HSE06 was 1.34 eV off on average (42% of their size), mostly too low. That failed our check, as it did no better between like cases than predicting no change. Against 8 measured barriers for electrons, in stacks with oxidised interfaces, HSE06 was 0.80 eV off on average (25% of their size), mostly too low. That failed our check, as it did no better between like cases than predicting no change. A defect's shift of the barrier had the measured sign in 9 of 9 cases in HSE06, as a median over sites, though 7 of those medians were under 0.1 eV. No formation energy or size of a shift was checked. The members also differ in their sites' own bonding. Each stack has its own density, of 6 to 11 × 10¹³ defects per cm², and no energy is corrected to a lone defect."], "members": [{"member": "Mo(110) with 1.8 more O per nm², 1.2 Å from the electrode's outer plane at interface 1", "note": "The barrier's shift is this form's, and not the defect's in general. In r²SCAN another form is 0.04 eV higher, and at this cell's density shifts it by −0.05 eV instead of +0.06. ", "HSE06": 0.07, "LAK": 0.08, "r²SCAN": 0.07, "PBEsol": 0.04}, {"member": "Mo(110) with 1.8 more O per nm², 1.4 Å from the electrode's outer plane at interface 2", "note": "In r²SCAN the bonding also changed over 5 Å from the defect (Mo7–O154 and Si86–O149), which is particular to this model, and the bands' shifts include that dipole. ", "HSE06": 0.02, "LAK": 0.01, "r²SCAN": 0.04, "PBEsol": 0.07}, {"member": "Pt(111), 1.0 Å from the electrode's outer plane at interface 2", "note": "The defect's forces on r²SCAN's structure reach 0.7 eV/Å in HSE06, so a relaxation of its own would lower that energy. With a free spin HSE06 makes a false magnet of this electrode (0.54 μB on its average atom), so its values here have no spin. With a free spin LAK makes a false magnet of this electrode (0.50 μB on its average atom), so its values here have no spin. ", "HSE06": 0.13, "LAK": 0.12, "r²SCAN": 0.11, "PBEsol": 0.08}, {"member": "Pt(111), 2.0 Å from the electrode's outer plane at interface 1", "note": "With a free spin HSE06 makes a false magnet of this electrode (0.54 μB on its average atom), so its values here have no spin. With a free spin LAK makes a false magnet of this electrode (0.50 μB on its average atom), so its values here have no spin. ", "HSE06": 0.35, "LAK": 0.33, "r²SCAN": 0.32, "PBEsol": 0.3}, {"member": "Ru(0001) with 1.1 more O per nm², 1.1 Å from the electrode's outer plane at interface 2", "note": "The defect's forces on r²SCAN's structure reach 0.7 eV/Å in HSE06, so a relaxation of its own would lower that energy. With a free spin HSE06 makes a false magnet of this electrode (0.32 μB on its average atom), so its values here have no spin.", "HSE06": 0.1, "LAK": 0.09, "r²SCAN": 0.08, "PBEsol": 0.06}, {"member": "Ru(0001) with 1.1 more O per nm², 1.2 Å from the electrode's outer plane at interface 1", "note": "The defect's forces on r²SCAN's structure reach 0.7 eV/Å in HSE06, so a relaxation of its own would lower that energy. With a free spin HSE06 makes a false magnet of this electrode (0.32 μB on its average atom), so its values here have no spin.", "HSE06": 0.06, "LAK": 0.04, "r²SCAN": 0.03, "PBEsol": 0.01}, {"member": "TaN(001) with 4.0 more O per nm², 2.0 Å from the electrode's outer plane at interface 1", "note": "In r²SCAN the bonding also changed over 5 Å from the defect (Ta117–O272), which is particular to this model, and the bands' shifts include that dipole. The barrier's shift is this form's, and not the defect's in general. In r²SCAN another form, in which no atom has left its site, is 0.21 eV higher, and at this cell's density shifts it by +0.37 eV instead of +0.17.", "HSE06": 0.21, "LAK": 0.23, "r²SCAN": 0.21, "PBEsol": 0.19}, {"member": "TaN(001) with 4.0 more O per nm², 2.1 Å from the electrode's outer plane at interface 2", "note": "The defect's forces on r²SCAN's structure reach 0.6 eV/Å in PBEsol, so a relaxation of its own would lower that energy.", "HSE06": 0.28, "LAK": 0.28, "r²SCAN": 0.26, "PBEsol": 0.24}, {"member": "TiN(001) with 1.7 more O per nm², 1.8 Å from the electrode's outer plane at interface 2", "HSE06": 0.15, "LAK": 0.16, "r²SCAN": 0.15, "PBEsol": 0.14}, {"member": "TiN(001) with 1.7 more O per nm², 2.0 Å from the electrode's outer plane at interface 1", "HSE06": 0.47, "LAK": 0.44, "r²SCAN": 0.44, "PBEsol": 0.4}, {"member": "W(110) with 1.8 more O per nm², 1.2 Å from the electrode's outer plane at interface 1", "HSE06": 0.1, "LAK": 0.1, "r²SCAN": 0.09, "PBEsol": 0.08}, {"member": "W(110) with 1.8 more O per nm², 2.0 Å from the electrode's outer plane at interface 2", "note": "The barrier's shift is this form's, and not the defect's in general. In r²SCAN another form is 0.03 eV higher, and at this cell's density shifts it by +0.06 eV instead of −0.09. ", "HSE06": -0.11, "LAK": -0.11, "r²SCAN": -0.1, "PBEsol": -0.1}], "agreement": {"margin": 0.02, "all methods": {"on_each_member's_sign": {"agree": 10, "disagree": 0, "too_close_to_tell": 2}, "on_each_pair's_order": {"agree": 54, "disagree": 2, "too_close_to_tell": 10}}, "LAK against HSE06": {"on_each_member's_sign": {"agree": 11, "disagree": 0, "too_close_to_tell": 1}, "on_each_pair's_order": {"agree": 60, "disagree": 0, "too_close_to_tell": 6}, "mean_difference": -0.005, "mean_absolute_difference_as_percent_of_the_mean_size": 6.8, "mean_absolute_difference_in_changes_between_members_as_percent_of_their_mean_size": 9.5}, "r²SCAN against HSE06": {"on_each_member's_sign": {"agree": 11, "disagree": 0, "too_close_to_tell": 1}, "on_each_pair's_order": {"agree": 59, "disagree": 0, "too_close_to_tell": 7}, "mean_difference": -0.0108, "mean_absolute_difference_as_percent_of_the_mean_size": 9.3, "mean_absolute_difference_in_changes_between_members_as_percent_of_their_mean_size": 11.0}, "PBEsol against HSE06": {"on_each_member's_sign": {"agree": 10, "disagree": 0, "too_close_to_tell": 2}, "on_each_pair's_order": {"agree": 55, "disagree": 2, "too_close_to_tell": 9}, "mean_difference": -0.0267, "mean_absolute_difference_as_percent_of_the_mean_size": 21.5, "mean_absolute_difference_in_changes_between_members_as_percent_of_their_mean_size": 20.1}}}]}